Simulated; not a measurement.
{"formula": "MgZr2TiN", "space_group": "P4/mmm", "property": "magnetic ground state among collinear orders", "method": {"name": "r²SCAN", "program": "dft", "known_error": "On metals with no moment on V to Ni or in an f shell in our tests, it told rightly whether a magnet has a net moment or is an antiferromagnet in 4 of 7, gave moments to 7 of 18 that have no magnetic order, and made weak magnets' moments several times too large. Its competing phases and elements may have used any of our builds. Put on one zero, their energies agreed within 0.13 meV per atom in nine of ten, but about one magnetic run in fifty ended in another state."}, "notes": ["The moments are spins alone, and a site's is that within a sphere whose radius is about 0.4 of its atom's shortest bond.", "r²SCAN can give a metal moments that are too large, or that the real one lacks, and can choose the wrong order."], "caution": "Some of these results are doubtful; see the notes after them.", "structure": {"cell": {"a": 4.581, "c": 4.097}, "sites": [["Mg", "1a", 0, 0, 0], ["Zr", "2e", 0, 0.5, 0.5], ["Ti", "1c", 0.5, 0.5, 0], ["N", "1d", 0.5, 0.5, 0.5]], "relaxed_in": "r²SCAN", "starting_structure": "a calculated one from the Alexandria database"}, "values": {"magnetic_order": "antiferromagnetic", "kind_of_order_is_decided_in_this_method": true, "net_moment_μB_per_formula_unit": 0.0, "site_moments_μB": {"Ti": [0.31, -0.31]}, "list_of_orders": [{"order": "spins opposed in none of the Ti–Ti pairs at 4.10 Å and 3/4 at 4.58 Å", "energy_meV_per_magnetic_atom": -7.2}, {"order": "the ground state's order (spins opposed in none of the Ti–Ti pairs at 4.10 Å and all at 4.58 Å)", "energy_meV_per_magnetic_atom": -6.1}, {"order": "spins opposed in none of the Ti–Ti pairs at 4.10 Å and half at 4.58 Å", "energy_meV_per_magnetic_atom": -4.6}, {"order": "parallel spins", "energy_meV_per_magnetic_atom": 0}]}, "ground_state": {"method": "r²SCAN", "program": "dft", "energy_above_hull_meV_per_atom": 55}, "notes_on_the_results": {"notes": ["By their coarse meshes of k-points, the list's energies can be several meV off.", "Spins are parallel out to 4.10 Å, and opposed in all of the Ti–Ti pairs at 4.58 Å and in all at 6.15 Å. The spins form alternating (110) layers, 3.2 Å apart. The pairs that N bridges at over 140° are Ti–N–Ti at 4.10 Å (180°), all parallel.", "This is the lowest state found from nine collinear starts. The list's distances and energies, per Ti, are from rougher runs with fewer k-points, on the structure relaxed from parallel spins. With the full k-points, and relaxed only where that promised a gain, this state lies 7.3 meV per Ti below parallel spins. Relaxing this order promised next to no gain, so its structure is the one to which the parallel start relaxed. The order that is lowest in the list ends 1.7 meV per Ti above this one. The list leaves out further states, from +15.5 up."]}}